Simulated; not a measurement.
{"material": "amorphous Co₅₅Fe₂₄B₂₁", "nominal_atomic_percent": {"B": 21.0, "Co": 55.0, "Fe": 24.0}, "how_its_cells_were_made": "The learned potential PET-OMat-S 1.0 cooled 4 melts of about 100 atoms (starting temperature 2600 to 2800 K) at 72 to 78 K/ps, with its pressure corrected to DFT's, to 45% of their starting temperature, and then to 300 K in a few ps. VASP, in r²SCAN at one k-point, with collinear spin from a ferromagnetic start, then relaxed each glass's atoms and volume at 0 K. So fast a quench leaves more disorder than a real glass has, and the composition may really crystallise or unmix.", "cell": "Number 4 of 4. One cell's values scatter about the glass's.", "atoms_in_the_cell": {"B": 21, "Co": 55, "Fe": 24}, "structure": {"method": "A learned potential's quench, relaxed in r²SCAN by VASP.", "cubic_cell_side_angstrom": 9.984, "positions_angstrom": {"B": [[6.84, 0.97, 5.06], [7.6, 0.86, 3.54], [0.3, 5.13, 3.7], [9.36, 3.56, 8.68], [7.05, 6.43, 7.03], [4.85, 9.57, 2.43], [1.18, 1.51, 4.29], [9.2, 9.53, 7.84], [4.59, 8.96, 6.72], [2.4, 7.03, 1.93], [3.85, 4.33, 3.13], [3.73, 0.4, 9.5], [3.53, 7.37, 0.46], [5.66, 7.1, 3.76], [6.66, 8.23, 9.44], [3.37, 2.48, 6.47], [2.88, 4.24, 4.7], [8.91, 7.23, 2.03], [7.75, 4.41, 9.44], [6.34, 9.43, 6.09], [8.4, 1.72, 0.33]], "Co": [[3.4, 8.46, 8.56], [1.86, 1.34, 9.82], [2.16, 5.36, 3.13], [0.78, 8.3, 2.04], [0.66, 0.63, 6.47], [3.71, 5.88, 8.78], [2.52, 9.16, 0.76], [1.78, 6.72, 7.6], [8.71, 9.27, 2.67], [1.09, 9.22, 8.51], [5.45, 1.75, 9.83], [8.78, 1.84, 2.25], [7.92, 4.66, 7.39], [0.42, 4.76, 7.24], [0.4, 5.72, 1.64], [5.39, 5.18, 6.96], [5.01, 1.22, 3.66], [5.08, 1.05, 6.1], [1.58, 2.67, 7.9], [0.08, 3.06, 0.61], [5.42, 7.5, 8.02], [2.31, 7.64, 4.11], [3.1, 4.44, 6.83], [2.82, 9.75, 3.16], [6.76, 5.15, 4.98], [2.48, 8.93, 6.38], [3.56, 3.14, 9.38], [9.48, 6.94, 7.98], [8.34, 9.16, 5.21], [5.42, 6.7, 0.35], [7.62, 8.38, 7.52], [1.11, 1.04, 2.26], [3.16, 0.87, 7.69], [7.28, 6.35, 8.97], [5.67, 4.44, 9.66], [8.56, 6.61, 5.76], [9.65, 1.38, 8.68], [3.56, 5.34, 1.13], [7.69, 5.78, 1.17], [2.89, 2.54, 3.48], [7.7, 0.8, 6.97], [1.38, 3.07, 5.52], [5.02, 9.17, 0.43], [2.85, 0.96, 5.25], [7.62, 6.96, 3.59], [9.48, 5.35, 9.56], [4.25, 5.85, 4.5], [6.98, 2.93, 6.03], [4.86, 3.19, 1.83], [9.12, 1.62, 4.7], [7.44, 2.58, 8.71], [4.3, 7.66, 2.41], [9.82, 0.1, 0.61], [6.89, 2.87, 3.6], [6.09, 7.47, 5.67]], "Fe": [[5.81, 5.28, 2.55], [9.95, 7.1, 3.89], [1.44, 7.16, 9.89], [6.87, 8.08, 1.59], [1.47, 5.75, 5.41], [7.15, 3.24, 1.15], [2.29, 3.35, 1.4], [8.91, 7.96, 0.06], [1.69, 4.62, 9.29], [5.58, 0.06, 8.22], [9.26, 2.66, 6.83], [3.73, 1.19, 1.48], [9.05, 4.3, 5.14], [5.22, 2.86, 7.64], [8.43, 4.5, 2.88], [7.59, 0.06, 9.51], [6.53, 0.84, 1.71], [0.53, 3.22, 3.14], [6.44, 9.14, 3.77], [0.66, 9.5, 4.24], [4.83, 3.37, 4.92], [0.32, 8.16, 6.24], [3.74, 6.95, 6.44], [4.32, 8.8, 4.65]]}}, "density": {"method": "The volume that VASP's r²SCAN gave after the learned potential's quench.", "known_error": "Against 31 measured amorphous metals it was 3% high on average, and its root-mean-square error in a change was 9%.", "g_per_cm3": 8.02}}